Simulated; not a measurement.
{"formula": "Zr2Ga3", "space_group": "Fdd2", "property": "surface energy and work function", "of": {"face": "(0 1 0)", "termination": "half a plane of Ga, with Zr at 0.72 Å beneath it as cut"}, "method": {"name": "r²SCAN on a slab", "program": "dft", "known_error": "In our r²SCAN tests, work functions were 0.2 eV too low on average and up to 0.7 (37 faces of 16 crystals), and five elements' mean surface energies within 21% of measurement; compounds' are untested."}, "notes": ["The surface stress is rough: in our test on one face of a metal, it went from 0.8 to 1.9 N/m with the mesh and the thickness.", "The cut leaves half of one plane on each side, and a face that ends in a whole plane can have very different values.", "The slab is bare and stoichiometric. A learned potential (PET-OMat) chose its cut and starting positions, from which r²SCAN relaxed it. A reconstruction may have been missed, and no other thickness was tried."], "values": {"surface_energy_J_per_m2": 1.87, "work_function_eV": 3.87, "tensile_surface_stress_averaged_over_directions_N_per_m": 1.8, "outer_atoms_move_out_from_slab_middle_A": {"Ga": -0.01}}, "structure": {"cell": {"a": 9.459, "b": 13.804, "c": 5.497}, "sites": [["Zr", "16b", 0.0714, 0.198, 0], ["Ga", "8a", 0, 0, 0.1412], ["Ga", "16b", 0.0703, 0.1169, 0.5093]], "relaxed_in": "r²SCAN", "starting_structure": "a calculated one from the Materials Project", "slab": {"atoms": 40, "thickness_A": 13.8, "surface_cell": {"a": 5.5, "b": 9.46, "gamma": 90.0}}}, "ground_state": {"method": "r²SCAN", "program": "dft", "energy_above_hull_meV_per_atom": 0, "magnetic_order": "none"}, "notes_on_the_results": {"notes": ["The cut breaks 26.9 Zr–Ga (2.83 to 3.18 Å), 11.5 Zr–Zr (3.38 to 3.67 Å) and 7.7 Ga–Ga (2.59 to 2.67 Å) bonds per nm², for the two new faces together.", "Another cut of this face gives 1.91 J/m², as the mean of its two sides."]}, "run_times": {"this_property": ["The learned potential PET-OMat, first guess at the structure, which DFT may not use (10 atoms): 8 s on 4 vCPUs (Intel Xeon).", "The learned potential PET-OMat, screening and relaxations of candidate slabs, 3 runs (at most 112 atoms): from 43 s (1 face) to 5.0 min (12 faces) on 16 vCPUs (AMD EPYC), summing to 6.7 min.", "r²SCAN relaxation in a fixed cell, 5 runs (cell with vacuum): from 39 s (20 atoms, 49 k-points, 5 steps) to 79 s (30 atoms, 35 k-points, 5 steps) on 16 vCPUs (AMD EPYC), summing to 5.0 min.", "r²SCAN single point, 9 runs: from 19 s (10 atoms, 10×10×10 k-mesh) to 98 s (30 atoms, 80 k-points, cell with vacuum) on 16 vCPUs (AMD EPYC), summing to 7.8 min.", "Together these used 5.2 vCPU-hours.", "These runs were for 5 cuts of its faces together."]}}